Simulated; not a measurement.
{"formula": "HgGe2I4", "space_group": "R-3m", "property": "orbital make-up of the electronic states", "method": {"name": "r²SCAN+rVV10, with Löwdin's projections of the states", "program": "our DFT code", "known_error": "In our tests on 61 crystals, our DFT code and VASP agreed within 0.05 eV on a centre and 1 point on a share nine times in ten, but another choice of orbitals often changes a share by 10 to 60% of itself, and typically moves a centre by 0.1 eV, or by 0.3 for an early metal's d and 0.7 for a metal's p."}, "notes": ["Our DFT code projects the states on free atoms' orbitals, made orthogonal by Löwdin's method, and our own script averages over energy, so counts and shares are approximate.", "A shell's centre is the mean energy of the middle 80% of its filled states, over all its element's atoms, and its marks are the means around their 10% and 90% points. Its count includes its share of the bonds, so a formally empty shell has one too.", "Energies are from the valence-band top, and states are counted down to −17 eV. A shell may have gaps between its marks, so its centre is a mean and needn't be a level. Weight in a distant band can pull a mark far out, and the centre too.", "The shares of the highest filled and the lowest empty state are means over any states that are degenerate with them. Those within 0.3 eV can differ, since a flatter band nearby can outweigh that state.", "The rest of the states lies in shells that aren't named, such as most elements' outer s, or in no orbital, as between the atoms. Most metals' empty p shells aren't projected on, so their neighbours' counts and shares take in part of that weight.", "These states are calculated without spin–orbit coupling, which would split Hg 5d and I 5p.", "The remaining notes are on the crystal's structure and ground state.", "The gap of a halide in r²SCAN+rVV10 is typically 25 to 35% too narrow, by our tests.", "With spin–orbit coupling a gap in r²SCAN+rVV10 is usually too narrow, so it needn't be nearer the real one than the gap without."], "values": {"filled_shells": {"Hg 5d": {"electrons_per_atom": 10.0, "centre_eV": -4.63, "lower_mark_eV": -4.7, "upper_mark_eV": -4.5}, "Ge 4s": {"electrons_per_atom": 2.0, "centre_eV": -6.71, "lower_mark_eV": -9.6, "upper_mark_eV": -0.6}, "Ge 4p": {"electrons_per_atom": 1.9, "centre_eV": null, "lower_mark_eV": null, "upper_mark_eV": -2.0}, "I 5p": {"electrons_per_atom": 5.1, "centre_eV": -2.32, "lower_mark_eV": -4.6, "upper_mark_eV": -0.8}}, "shares_within_0.3_eV_of_the_valence_band_top_percent": {"I 5p": 66, "Ge 4s": 18, "Ge 4p": 2, "the rest": 15}, "shares_within_0.3_eV_of_the_conduction_band_bottom_percent": {"Ge 4p": 74, "I 5p": 12, "the rest": 14}, "shares_of_the_highest_filled_state_percent": {"I 5p": 61, "Ge 4s": 19, "the rest": 19}, "shares_of_the_lowest_empty_state_percent": {"Ge 4p": 77, "I 5p": 6, "the rest": 17}}, "structure": {"cell": {"a": 4.196, "c": 49.225}, "sites": [["Hg", "3a", 0, 0, 0], ["Ge", "6c", 0, 0, 0.4297], ["I", "6c", 0, 0, 0.1321], ["I", "6c", 0, 0, 0.2728]], "relaxed_in": "r²SCAN+rVV10", "starting_structure": "a calculated one from the Alexandria database"}, "ground_state": {"method": "r²SCAN+rVV10", "program": "our DFT code", "energy_above_hull_meV_per_atom": 65, "magnetic_order": "none"}, "notes_on_the_results": {"notes": ["Part of Ge 4p lies far down, among the s bands, which pull its lower mark down to −11.5 eV, and can pull its centre too, which comes out at −3.99 eV, so neither is given as a value."]}, "run_times": {"this_property": ["Our DFT code, r²SCAN+rVV10 single point with density of states (7 atoms, 7×7×7 k-mesh, 15×15×15 k-mesh for the density of states): 52 s on 16 vCPUs (Intel Xeon)."]}}